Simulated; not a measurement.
{"formula": "Sr2BN2F", "space_group": "Pnma", "property": "point defect", "of": {"defect": "O on N's site", "site": ["N", "4c", 0.3173, 0.25, 0.7293]}, "method": {"name": "HSE06 supercell at one k-point, with the atoms held where r²SCAN left them after a search in PBEsol, and corrected for its size", "program": "VASP 6.6.1, with our DFT code for the band gap and the permittivities, and pydefect 0.10.1 for the correction", "known_error": "Twenty donors' levels were 0.13 eV from measured ones on average, but the eight deeper than 0.1 eV were 0.3 off and the worst 1.2."}, "notes": ["Charges from +1 to −1 were calculated, in a supercell of 72 atoms whose images lie 9.9 Å apart. There, at one mean-value k-point, away from Γ, VASP relaxed eleven defect structures with PBEsol, and then, with r²SCAN, the best at each charge that the defect held. A relaxation stops, often at its first step in the second functional, once it is predicted to gain under 4 meV more in the first or 8 meV in the second, and that gain is counted. One that runs out of steps may have up to 50 meV left. The size correction (after Kumagai and Oba) uses a static permittivity of 9.4 to 10.4 by axis. Of two sites it is on the one that is lowest at a charge of +1, by 0.35 eV in PBEsol. Its other charges were started only there, and on another site its levels may differ.", "Only the nearest neighbours are listed, so longer bonds may be left out.", "The remaining notes are on the crystal's structure and ground state.", "The gap in r²SCAN is typically 20 to 30% too narrow, by our tests."], "caution": "Some of these results are doubtful; see the notes after them.", "values": {"host_band_gap_eV": 3.74, "stable_charges": null, "transition_levels": [{"charges": "+1/0", "above_valence_band_eV": null, "below_conduction_band_eV": null}, {"charges": "0/-1", "above_valence_band_eV": null, "below_conduction_band_eV": null}]}, "structure": {"cell": {"a": 9.865, "b": 3.908, "c": 10.197}, "sites": [["Sr", "4c", 0.0262, 0.25, 0.1616], ["Sr", "4c", 0.1767, 0.25, 0.5201], ["B", "4c", 0.2289, 0.25, 0.8276], ["N", "4c", 0.1472, 0.25, 0.9337], ["N", "4c", 0.3173, 0.25, 0.7293], ["F", "4c", 0.4538, 0.25, 0.1005]], "relaxed_in": "r²SCAN", "starting_structure": "a measured one from the Crystallography Open Database"}, "ground_state": {"method": "r²SCAN", "program": "our DFT code", "energy_above_hull_meV_per_atom": 0, "magnetic_order": "none"}, "notes_on_the_results": {"notes": ["VASP then ran HSE06 on three of the defect's structures and on the perfect cell, with the atoms held. Those are the states that were stable in r²SCAN or might become so, and the hybrid hasn't tested any other charge. The valence-band top is the perfect cell's highest level, moved by r²SCAN's step from its k-point to the true top, and the gap of 3.7 eV is HSE06's by our DFT code.", "As the Fermi level rises through the gap, the defect's charge seems to go from +1 to 0, then −1. (+1/0) isn't settled: at a charge of 0, the study in r²SCAN, with self-interaction taken out, traps its electron, and the hybrid binds it less than that study does, and by under 0.6 eV if at all, on a structure from that study. Whatever that state's energy, the charges +1 and −1 cross 3.22 eV above the valence-band top and 0.52 eV below the conduction-band bottom, so the donor level is at least that deep. (0/−1) isn't settled: at a charge of 0, the study in r²SCAN, with self-interaction taken out, traps its electron, and the hybrid binds it less than that study does, and by under 0.6 eV if at all, on a structure from that study. The charge of −1 may not be stable at all, since the state at a charge of 0 may lie lower.", "Counting from the valence-band top, the study from r²SCAN's energies, in the same gap, has (+1/0) at 2.38 eV. That study's energy at a charge of 0 isn't plain r²SCAN's, whose self-interaction tends to spread a carrier. The trapped electron's energy is taken from its orbital, as calculated in the same structure without that carrier. Not all of that study's levels are settled.", "At a charge of +1, it has 1 B at 1.30 Å, where N had 1 B at 1.33 Å. At a charge of −1, it has 1 B at 1.44 Å, where N had 1 B at 1.33 Å, and lies 0.4 Å off the site.", "With self-interaction taken out, the study in r²SCAN traps an electron 1.36 eV from the conduction-band bottom, at a charge of 0. Methods can differ by half an eV or more on such a carrier, even on one structure.", "These further numbers aren't settled. A state at a charge of 0 isn't counted, since a carrier is bound less than in r²SCAN with its self-interaction taken out. If it is counted, then by HSE06's own states, at +1, 0 and −1, (+1/0) lies 0.58 eV below the conduction-band bottom, and (0/−1) lies 0.46 eV below the conduction-band bottom.", "No starting structure put a second electron into the first one's distortion, so a state with two may lie lower than any here, which would deepen its level or add one.", "HSE06 often makes so wide a gap too narrow, by a few tenths of an eV or, in the widest, by over 2 eV, so levels may lie further from one edge or both than is given, and one just inside the true gap may be missed."]}, "run_times": {"this_property": ["Our DFT code, r²SCAN single point (24 atoms, 24 k-points): 14 s on 4 vCPUs (AMD EPYC).", "Our DFT code, HSE06 single point (24 atoms, 12 k-points): 58 s on 16 vCPUs (AMD EPYC).", "Our DFT code, r²SCAN single point with band energies (24 atoms, 48 k-points, bands at 4 k-points): 24 s on 4 vCPUs (AMD EPYC).", "Our DFT code, r²SCAN DFPT Γ-point phonons, permittivity and Born charges with their ground state (24 atoms, 24 k-points, further k-points of its own for the field's response): 51 s on 16 vCPUs (AMD EPYC).", "pydefect, finite-size charge corrections, 18 runs: 2 to 5 s each on 4 vCPUs (AMD EPYC), summing to 46 s.", "Its runs, timed or not, include those on the perfect crystal, and the semilocal search for the defect's structures."]}}